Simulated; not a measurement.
{"formula": "Hf4FeCoP2", "space_group": "Pm", "property": "electric field gradients and quadrupole couplings", "method": {"name": "r²SCAN", "program": "dft", "known_error": "In our tests on 74 crystals, none a known magnet or with a U, 83 quadrupole couplings lay typically 10% from the measured ones, but small ones can be far off, and in four salts with nearly degenerate d orbitals Fe's Mössbauer splittings were mostly 1.6 to 3 times too large."}, "notes": ["The gradients are for atoms at rest. Vzz is the tensor's principal value of largest size. A coupling is the size of eQVzz/h, for the isotope's tabulated quadrupole moment Q (Stone, IAEA, INDC(NDS)-0833, 2021). A site's number counts its element's sites in the structure's order.", "Spin–orbit coupling is left out, which can move the gradients at and beside Hf. In our tests it moved some heavy elements' by next to nothing, and Bi's in Bi₂Se₃ by over half.", "The gradients are those of the magnetic state, whose order, uneven filling of the orbitals or slight distortion can give a site a gradient or an asymmetry that the structure's symmetry forbids. Where it makes a site's atoms differ, the largest is given. An NQR line leaves out the hyperfine field of that order, which would split it.", "The remaining notes are on the crystal's structure and ground state.", "r²SCAN puts the magnetic metals Cr, Fe and Co too low in energy beside many of their compounds, so one that has been made can seem unstable, most of all where that element is among its competing phases.", "r²SCAN can give a metal moments that are too large, or that the real one lacks, and can choose the wrong order."], "caution": "Some of these results are doubtful; see the notes after them.", "structure": {"cell": {"a": 5.197, "b": 3.549, "c": 7.46, "beta": 109.1}, "sites": [["Hf", "1a", 0, 0, 0], ["Hf", "1a", 0.476, 0, 0.4796], ["Hf", "1b", 0.0615, 0.5, 0.6356], ["Hf", "1b", 0.5502, 0.5, 0.1332], ["Fe", "1a", 0.4037, 0, 0.847], ["Co", "1b", 0.1339, 0.5, 0.2734], ["P", "1a", 0.9102, 0, 0.3492], ["P", "1b", 0.6382, 0.5, 0.7721]], "relaxed_in": "r²SCAN", "starting_structure": "a calculated one from the Open Quantum Materials Database"}, "values": {"sites": {"Hf1": {"Vzz_1e21_V_per_m2": -9.79, "asymmetry": 0.35, "isotope": "177Hf", "quadrupole_coupling_size_MHz": 798, "highest_NQR_line_MHz": 169}, "Hf2": {"Vzz_1e21_V_per_m2": 8.53, "asymmetry": 0.76, "isotope": "177Hf", "quadrupole_coupling_size_MHz": 695, "highest_NQR_line_MHz": 140}, "Hf3": {"Vzz_1e21_V_per_m2": 9.06, "asymmetry": 0.37, "isotope": "177Hf", "quadrupole_coupling_size_MHz": 738, "highest_NQR_line_MHz": 156}, "Hf4": {"Vzz_1e21_V_per_m2": -11.5, "asymmetry": 0.56, "isotope": "177Hf", "quadrupole_coupling_size_MHz": 934, "highest_NQR_line_MHz": 194}, "Fe": {"Vzz_1e21_V_per_m2": 5.82, "asymmetry": 0.4}, "Co": {"Vzz_1e21_V_per_m2": -2.63, "asymmetry": 0.9, "Vzz_axis": "at 84° to its shortest bond (to P)", "isotope": "59Co", "quadrupole_coupling_size_MHz": 26.7, "highest_NQR_line_MHz": 5.22}, "P1": {"Vzz_1e21_V_per_m2": -0.94, "asymmetry": 0.67}, "P2": {"Vzz_1e21_V_per_m2": 1.01, "asymmetry": 0.74}}}, "ground_state": {"method": "r²SCAN", "program": "dft", "energy_above_hull_meV_per_atom": 73, "magnetic_order": "antiferromagnetic"}, "notes_on_the_results": {"notes": ["By Löwdin's projections, Co's d orbitals hold 7.91 electrons, and dxy + dx²−y² − (dxz + dyz)/2 − dz² is −0.03, with z along the axis of Vzz. These counts move charge from anions to cations, so they compare only between sites with like neighbours, and to about 0.03 electron. A positive imbalance makes Vzz more positive, but uneven p orbitals, which aren't counted, often outweigh it.", "At Hf1, Hf2, Hf3, Hf4, Fe, P1 and P2, a coarser mesh of k-points may change the gradient by up to a quarter, or by 0.04 × 10²¹ V/m² where it is small.", "Where the asymmetry is near 1, Vzz's sign and axis say little."]}, "run_times": {"this_property": ["r²SCAN single point with electric field gradients, 2 runs (16 atoms, spin-polarised): 2.1 min (336 k-points) and 6.6 min (702 k-points) on 16 vCPUs (AMD EPYC).", "r²SCAN single point (16 atoms, 336 k-points, spin-polarised): 2.4 min on 16 vCPUs (AMD EPYC).", "Together these used 2.9 vCPU-hours."]}}